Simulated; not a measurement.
{"formula": "Sr3CaMn2O8", "space_group": "P4mm", "property": "band gap", "method": {"name": "HSE06, without phonons or spin–orbit coupling", "program": "dft", "known_error": "In our tests on 44 magnetic insulators of 3d metals, HSE06 missed the measured gap, mostly an edge of absorption, by 0.7 eV on average, and was usually too wide."}, "notes": ["Whether the gap is direct is judged in the zone of the magnetic cell, which is twice as large as the crystal's primitive cell and folds its bands.", "The remaining notes are on the crystal's structure and ground state.", "r²SCAN+U can choose the wrong magnetic order, or give one to a crystal that really has none."], "structure": {"cell": {"a": 3.765, "c": 12.336}, "sites": [["Sr", "1a", 0, 0, 0], ["Sr", "1a", 0, 0, 0.292], ["Sr", "1b", 0.5, 0.5, 0.5061], ["Ca", "1b", 0.5, 0.5, 0.7916], ["Mn", "1a", 0, 0, 0.6535], ["Mn", "1b", 0.5, 0.5, 0.1448], ["O", "1a", 0, 0, 0.4952], ["O", "1a", 0, 0, 0.8066], ["O", "1b", 0.5, 0.5, 0.3029], ["O", "1b", 0.5, 0.5, 0.9855], ["O", "2c", 0.5, 0, 0.1457], ["O", "2c", 0.5, 0, 0.6557]], "relaxed_in": "r²SCAN+U (U = 1.7 eV on Mn)", "starting_structure": "a calculated one from the Materials Project"}, "values": {"band_gap_eV": 2.39, "gap_type": "direct", "least_direct_gap_eV": 2.39, "sizes_of_the_largest_moments_within_atomic_spheres_μB": {"Mn": 2.57}}, "ground_state": {"method": "r²SCAN+U", "program": "dft", "energy_above_hull_meV_per_atom": 14, "band_gap_eV": 1.25, "magnetic_order": "antiferromagnetic"}, "run_times": {"this_property": ["HSE06 single point with band energies (28 atoms, 18 k-points, bands at 7 k-points, spin-polarised): 1.7 min on 16 vCPUs (AMD EPYC)."]}}